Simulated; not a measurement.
{"series": "Single H atoms in oxygen vacancies in amorphous In–Ga oxide (In:Ga = 3:1)", "what_changes": "the site, named by the metals about the O that was taken out", "about": "These values are gathered from the members' own records, and the series may have further members that aren't given here. A pair of members is compared in the methods that have both. The methods disagree on it if two put it in opposite orders, each by more than any stated margin, and it's otherwise too close to tell if one is within that margin. Signs are counted likewise. A percentage is null where the mean size is within the margin. Agreement between methods doesn't show that they're right.", "quantities": [{"quantity": "the level (+1/−1) from the conduction edge, in eV", "methods_and_checks": ["Plane-wave PAW DFT, in periodic amorphous cells of about 72 metal atoms that a learned potential quenched and r²SCAN relaxed. r²SCAN found the structures, and the hybrids are single points there. DD-PBE0 has 1/ε∞ of exact exchange, and HISS is a double range-separated hybrid. \"HSE06, relaxed\" is no single point, but has each structure converged again in HSE06. At each charge DFT relaxed starting structures about the site, and for a full shell that stayed there a learned potential proposed more. The lowest form at the site was taken, which needn't be the lowest in the cell. Where hops were searched, it then settled, step by step, into any lower minimum that it reaches with its electrons kept, either over less than 0.2 eV or, if that minimum is no hop away, by a way no higher than its lowest hop. Values are for the settled form unless they say otherwise. Only forms with the H on metal were searched, and a hydroxyl beside trapped electrons may lie lower. Further electrons count as the defect's if a metal within 4.2 Å of the H has a good share of them, so their trap may be a new bond beside it. Some starts at −1 moved metals or an O by 1 to 3 Å to make room for one, and how fast such a form arises is unknown. The learned potential followed up only the first round of those starts, and only where that gave a new or lower form. A formation energy has the Fermi level at the conduction edge, counts O from ½O₂ and H from ½H₂ at rest, and has Kumagai and Oba's correction for a charge's images. A level (q/q′) is the Fermi level at which those charges tie. Levels are counted from the same method's conduction edge in the perfect cell, with its atoms at rest, so a negative one is in the gap and a positive one in the band. A site that has no such form, as one that traps nothing, has no value. From each method's conduction edge, 29 levels lay on average 0.57 eV higher in r²SCAN than in the RPA with G₀W₀'s edge, and 0.40 higher in HSE06 (19 and 14% of G₀W₀'s gap). DD-PBE0's and HISS's differed from the RPA's by 2 and 5% of it (root mean squares), though their gaps are 17% wider. In a larger sample r²SCAN's offset from the RPA was about 60% greater in Ga₂O₃ than in In-rich films, and HSE06's 35% (from seven and eight levels), so both probably understate a fall in levels with Ga. Shallow forms may ionise in a larger cell, and are commonest in films with little Ga. We found no measured thermodynamic level or formation energy of this defect in an amorphous film, so those and their trends with composition are unchecked. In crystalline ZnO, r²SCAN makes H on an O site a shallow donor, as is observed. Five of hydrogen's harmonic wavenumbers in crystalline ZnO and In₂O₃ were 5.3% from measured ones in r²SCAN (root mean square, with the stretches' anharmonicity taken out), which just misses our bar of 5%. This defect's two were 8% low and 5% high. HSE06's gap of amorphous InGaZnO₄ is 21% under measured ones, and DD-PBE0's and HISS's are 8 to 9% over."], "members": [{"member": "cell 1, site 102 (In2Ga2)", "note": "Its trapped form is shallow in r²SCAN.", "r²SCAN": 1.04, "HSE06": 0.77, "DD-PBE0": 0.44, "HISS": 0.2}, {"member": "cell 1, site 148 (InGa2)", "r²SCAN": 1.4, "HSE06": 1.25, "DD-PBE0": 0.94, "HISS": 1.0, "HSE06, relaxed": 1.2}, {"member": "cell 1, site 87 (In3Ga)", "note": "Its trapped form is shallow in r²SCAN.", "r²SCAN": 1.16, "HSE06": 1.04, "DD-PBE0": 0.73, "HISS": 0.78, "HSE06, relaxed": 0.99}, {"member": "cell 2, site 136 (In3Ga)", "note": "Its trapped form is shallow in r²SCAN.", "r²SCAN": 0.78, "HSE06": 0.6, "DD-PBE0": 0.29, "HISS": 0.29, "HSE06, relaxed": 0.55}, {"member": "cell 2, site 144 (In3Ga)", "note": "Its trapped form is shallow in r²SCAN.", "r²SCAN": 0.66, "HSE06": 0.34, "DD-PBE0": 0.02, "HISS": -0.18, "HSE06, relaxed": 0.25}, {"member": "cell 2, site 76 (InGa2)", "r²SCAN": 0.89, "HSE06": 0.74, "DD-PBE0": 0.41, "HISS": 0.4}, {"member": "cell 3, site 103 (In4)", "note": "Its trapped form is shallow in r²SCAN.", "r²SCAN": 1.81, "HSE06": 1.69, "DD-PBE0": 1.38, "HISS": 1.44, "HSE06, relaxed": 1.65}, {"member": "cell 3, site 142 (InGa2)", "note": "Its trapped form is shallow in r²SCAN.", "r²SCAN": 0.89, "HSE06": 0.76, "DD-PBE0": 0.44, "HISS": 0.48, "HSE06, relaxed": 0.72}, {"member": "cell 3, site 144 (In2Ga)", "r²SCAN": 1.02, "HSE06": 0.8, "DD-PBE0": 0.48, "HISS": 0.46, "HSE06, relaxed": 0.75}, {"member": "cell 4, site 122 (In3Ga)", "r²SCAN": 1.15, "HSE06": 1.02, "DD-PBE0": 0.7, "HISS": 0.72, "HSE06, relaxed": 0.98}, {"member": "cell 4, site 145 (In4)", "note": "Its trapped form is shallow in r²SCAN.", "r²SCAN": 1.5, "HSE06": 1.36, "DD-PBE0": 1.05, "HISS": 1.11, "HSE06, relaxed": 1.29}, {"member": "cell 4, site 170 (In3)", "note": "Its trapped form is shallow in r²SCAN.", "r²SCAN": 1.19, "HSE06": 1.05, "DD-PBE0": 0.73, "HISS": 0.76, "HSE06, relaxed": 1.0}, {"member": "cell 5, site 76 (In3Ga)", "r²SCAN": 1.88, "HSE06": 1.74, "DD-PBE0": 1.43, "HISS": 1.54, "HSE06, relaxed": 1.71}, {"member": "cell 5, site 78 (In3Ga)", "note": "Its trapped form is shallow in r²SCAN.", "r²SCAN": 0.82, "HSE06": 0.68, "DD-PBE0": 0.36, "HISS": 0.39, "HSE06, relaxed": 0.65}, {"member": "cell 5, site 89 (In4)", "note": "Its trapped form is shallow in r²SCAN.", "r²SCAN": 0.89, "HSE06": 0.72, "DD-PBE0": 0.4, "HISS": 0.41, "HSE06, relaxed": 0.69}, {"member": "cell 6, site 129 (In4)", "note": "Its trapped form is shallow in r²SCAN.", "r²SCAN": 1.0, "HSE06": 0.85, "DD-PBE0": 0.54, "HISS": 0.55, "HSE06, relaxed": 0.82}, {"member": "cell 6, site 169 (In3)", "note": "Its trapped form is shallow in r²SCAN.", "r²SCAN": 1.12, "HSE06": 0.99, "DD-PBE0": 0.68, "HISS": 0.75}, {"member": "cell 6, site 172 (In3Ga)", "note": "Its trapped form is shallow in r²SCAN.", "r²SCAN": 1.34, "HSE06": 1.18, "DD-PBE0": 0.87, "HISS": 0.88, "HSE06, relaxed": 1.14}, {"member": "cell 7, site 149 (In2Ga2)", "note": "Its trapped form is shallow in r²SCAN.", "r²SCAN": 0.81, "HSE06": 0.7, "DD-PBE0": 0.4, "HISS": 0.45}, {"member": "cell 7, site 156 (In4)", "note": "Its trapped form is shallow in r²SCAN.", "r²SCAN": 1.11, "HSE06": 0.95, "DD-PBE0": 0.64, "HISS": 0.7, "HSE06, relaxed": 0.9}, {"member": "cell 7, site 162 (In3Ga)", "r²SCAN": 1.67, "HSE06": 1.53, "DD-PBE0": 1.21, "HISS": 1.23, "HSE06, relaxed": 1.48}, {"member": "cell 8, site 112 (In3Ga)", "note": "Its trapped form is shallow in r²SCAN.", "r²SCAN": 1.12, "HSE06": 1.08, "DD-PBE0": 0.78, "HISS": 0.92, "HSE06, relaxed": 1.02}, {"member": "cell 8, site 176 (In4)", "note": "Its trapped form is shallow in r²SCAN.", "r²SCAN": 1.57, "HSE06": 1.43, "DD-PBE0": 1.11, "HISS": 1.16, "HSE06, relaxed": 1.39}, {"member": "cell 8, site 91 (In3Ga)", "note": "Its trapped form is shallow in r²SCAN.", "r²SCAN": 1.47, "HSE06": 1.28, "DD-PBE0": 0.95, "HISS": 0.9, "HSE06, relaxed": 1.24}], "agreement": {"margin": 0.05, "all methods": {"on_each_member's_sign": {"agree": 23, "disagree": 1}, "on_each_pair's_order": {"agree": 232, "disagree": 8, "too_close_to_tell": 36}}, "HSE06 against r²SCAN": {"on_each_member's_sign": {"agree": 24, "disagree": 0}, "on_each_pair's_order": {"agree": 244, "disagree": 0, "too_close_to_tell": 32}, "mean_difference": -0.156, "mean_absolute_difference_as_percent_of_the_mean_size": 13.2, "mean_absolute_difference_in_changes_between_members_as_percent_of_their_mean_size": 14.0}, "DD-PBE0 against r²SCAN": {"on_each_member's_sign": {"agree": 23, "disagree": 0, "too_close_to_tell": 1}, "on_each_pair's_order": {"agree": 240, "disagree": 0, "too_close_to_tell": 36}, "mean_difference": -0.471, "mean_absolute_difference_as_percent_of_the_mean_size": 40.0, "mean_absolute_difference_in_changes_between_members_as_percent_of_their_mean_size": 15.5}, "HISS against r²SCAN": {"on_each_member's_sign": {"agree": 23, "disagree": 1}, "on_each_pair's_order": {"agree": 233, "disagree": 8, "too_close_to_tell": 35}, "mean_difference": -0.456, "mean_absolute_difference_as_percent_of_the_mean_size": 38.7, "mean_absolute_difference_in_changes_between_members_as_percent_of_their_mean_size": 35.5}, "HSE06, relaxed against r²SCAN": {"on_each_member's_sign": {"agree": 20, "disagree": 0}, "on_each_pair's_order": {"agree": 174, "disagree": 0, "too_close_to_tell": 16}, "mean_difference": -0.201, "mean_absolute_difference_as_percent_of_the_mean_size": 16.4, "mean_absolute_difference_in_changes_between_members_as_percent_of_their_mean_size": 13.7}}}, {"quantity": "the level (+1/−1) from the conduction edge once each charge has made the most downhill of its lowest few hops, if any, in eV", "methods_and_checks": ["Plane-wave PAW DFT, in periodic amorphous cells of about 72 metal atoms that a learned potential quenched and r²SCAN relaxed. r²SCAN found the structures, and the hybrids are single points there. DD-PBE0 has 1/ε∞ of exact exchange, and HISS is a double range-separated hybrid. \"HSE06, relaxed\" is no single point, but has each structure converged again in HSE06. At each charge DFT relaxed starting structures about the site, and for a full shell that stayed there a learned potential proposed more. The lowest form at the site was taken, which needn't be the lowest in the cell. Where hops were searched, it then settled, step by step, into any lower minimum that it reaches with its electrons kept, either over less than 0.2 eV or, if that minimum is no hop away, by a way no higher than its lowest hop. Values are for the settled form unless they say otherwise. Only forms with the H on metal were searched, and a hydroxyl beside trapped electrons may lie lower. Further electrons count as the defect's if a metal within 4.2 Å of the H has a good share of them, so their trap may be a new bond beside it. Some starts at −1 moved metals or an O by 1 to 3 Å to make room for one, and how fast such a form arises is unknown. The learned potential followed up only the first round of those starts, and only where that gave a new or lower form. A formation energy has the Fermi level at the conduction edge, counts O from ½O₂ and H from ½H₂ at rest, and has Kumagai and Oba's correction for a charge's images. A level (q/q′) is the Fermi level at which those charges tie. Levels are counted from the same method's conduction edge in the perfect cell, with its atoms at rest, so a negative one is in the gap and a positive one in the band. A site that has no such form, as one that traps nothing, has no value. From each method's conduction edge, 29 levels lay on average 0.57 eV higher in r²SCAN than in the RPA with G₀W₀'s edge, and 0.40 higher in HSE06 (19 and 14% of G₀W₀'s gap). DD-PBE0's and HISS's differed from the RPA's by 2 and 5% of it (root mean squares), though their gaps are 17% wider. In a larger sample r²SCAN's offset from the RPA was about 60% greater in Ga₂O₃ than in In-rich films, and HSE06's 35% (from seven and eight levels), so both probably understate a fall in levels with Ga. Shallow forms may ionise in a larger cell, and are commonest in films with little Ga. We found no measured thermodynamic level or formation energy of this defect in an amorphous film, so those and their trends with composition are unchecked. In crystalline ZnO, r²SCAN makes H on an O site a shallow donor, as is observed. Five of hydrogen's harmonic wavenumbers in crystalline ZnO and In₂O₃ were 5.3% from measured ones in r²SCAN (root mean square, with the stretches' anharmonicity taken out), which just misses our bar of 5%. This defect's two were 8% low and 5% high. HSE06's gap of amorphous InGaZnO₄ is 21% under measured ones, and DD-PBE0's and HISS's are 8 to 9% over."], "members": [{"member": "cell 1, site 102 (In2Ga2)", "note": "Its trapped form is shallow in r²SCAN.", "r²SCAN": 1.04, "HSE06": 0.77, "DD-PBE0": 0.44, "HISS": 0.2}, {"member": "cell 1, site 148 (InGa2)", "r²SCAN": 1.62, "HSE06": 1.52, "DD-PBE0": 1.2, "HISS": 1.24, "HSE06, relaxed": 1.47}, {"member": "cell 1, site 87 (In3Ga)", "note": "Its trapped form is shallow in r²SCAN.", "r²SCAN": 1.41, "HSE06": 1.35, "DD-PBE0": 1.03, "HISS": 1.05, "HSE06, relaxed": 1.3}, {"member": "cell 2, site 136 (In3Ga)", "note": "Its trapped form is shallow in r²SCAN.", "r²SCAN": 0.78, "HSE06": 0.6, "DD-PBE0": 0.29, "HISS": 0.29, "HSE06, relaxed": 0.55}, {"member": "cell 2, site 144 (In3Ga)", "note": "Its trapped form is shallow in r²SCAN.", "r²SCAN": 1.2, "HSE06": 0.98, "DD-PBE0": 0.65, "HISS": 0.46, "HSE06, relaxed": 0.9}, {"member": "cell 2, site 76 (InGa2)", "r²SCAN": 1.12, "HSE06": 1.0, "DD-PBE0": 0.67, "HISS": 0.58}, {"member": "cell 3, site 103 (In4)", "note": "Its trapped form is shallow in r²SCAN.", "r²SCAN": 2.1, "HSE06": 2.07, "DD-PBE0": 1.75, "HISS": 1.79, "HSE06, relaxed": 2.03}, {"member": "cell 3, site 142 (InGa2)", "note": "Its trapped form is shallow in r²SCAN.", "r²SCAN": 1.09, "HSE06": 0.95, "DD-PBE0": 0.63, "HISS": 0.58, "HSE06, relaxed": 0.9}, {"member": "cell 3, site 144 (In2Ga)", "r²SCAN": 1.02, "HSE06": 0.8, "DD-PBE0": 0.48, "HISS": 0.46, "HSE06, relaxed": 0.75}, {"member": "cell 4, site 122 (In3Ga)", "r²SCAN": 1.46, "HSE06": 1.38, "DD-PBE0": 1.06, "HISS": 1.04, "HSE06, relaxed": 1.35}, {"member": "cell 4, site 145 (In4)", "note": "Its trapped form is shallow in r²SCAN.", "r²SCAN": 1.5, "HSE06": 1.36, "DD-PBE0": 1.05, "HISS": 1.11, "HSE06, relaxed": 1.29}, {"member": "cell 4, site 170 (In3)", "note": "Its trapped form is shallow in r²SCAN.", "r²SCAN": 1.41, "HSE06": 1.33, "DD-PBE0": 1.0, "HISS": 0.95, "HSE06, relaxed": 1.28}, {"member": "cell 5, site 76 (In3Ga)", "r²SCAN": 1.88, "HSE06": 1.74, "DD-PBE0": 1.43, "HISS": 1.54, "HSE06, relaxed": 1.71}, {"member": "cell 5, site 78 (In3Ga)", "note": "Its trapped form is shallow in r²SCAN.", "r²SCAN": 1.3, "HSE06": 1.17, "DD-PBE0": 0.85, "HISS": 0.79, "HSE06, relaxed": 1.14}, {"member": "cell 5, site 89 (In4)", "note": "Its trapped form is shallow in r²SCAN.", "r²SCAN": 1.0, "HSE06": 0.84, "DD-PBE0": 0.52, "HISS": 0.42, "HSE06, relaxed": 0.81}, {"member": "cell 6, site 129 (In4)", "note": "Its trapped form is shallow in r²SCAN.", "r²SCAN": 1.0, "HSE06": 0.85, "DD-PBE0": 0.54, "HISS": 0.55, "HSE06, relaxed": 0.82}, {"member": "cell 6, site 169 (In3)", "note": "Its trapped form is shallow in r²SCAN.", "r²SCAN": 1.12, "HSE06": 0.99, "DD-PBE0": 0.68, "HISS": 0.75}, {"member": "cell 6, site 172 (In3Ga)", "note": "Its trapped form is shallow in r²SCAN.", "r²SCAN": 1.62, "HSE06": 1.51, "DD-PBE0": 1.19, "HISS": 1.15, "HSE06, relaxed": 1.47}, {"member": "cell 7, site 149 (In2Ga2)", "note": "Its trapped form is shallow in r²SCAN.", "r²SCAN": 0.81, "HSE06": 0.7, "DD-PBE0": 0.4, "HISS": 0.45}, {"member": "cell 7, site 156 (In4)", "note": "Its trapped form is shallow in r²SCAN.", "r²SCAN": 1.32, "HSE06": 1.17, "DD-PBE0": 0.85, "HISS": 0.78, "HSE06, relaxed": 1.12}, {"member": "cell 7, site 162 (In3Ga)", "r²SCAN": 1.67, "HSE06": 1.53, "DD-PBE0": 1.21, "HISS": 1.23, "HSE06, relaxed": 1.48}, {"member": "cell 8, site 112 (In3Ga)", "note": "Its trapped form is shallow in r²SCAN.", "r²SCAN": 1.48, "HSE06": 1.47, "DD-PBE0": 1.16, "HISS": 1.22, "HSE06, relaxed": 1.4}, {"member": "cell 8, site 176 (In4)", "note": "Its trapped form is shallow in r²SCAN.", "r²SCAN": 1.57, "HSE06": 1.43, "DD-PBE0": 1.11, "HISS": 1.16, "HSE06, relaxed": 1.39}, {"member": "cell 8, site 91 (In3Ga)", "note": "Its trapped form is shallow in r²SCAN.", "r²SCAN": 1.47, "HSE06": 1.28, "DD-PBE0": 0.95, "HISS": 0.9, "HSE06, relaxed": 1.24}], "agreement": {"margin": 0.05, "all methods": {"on_each_member's_sign": {"agree": 24, "disagree": 0}, "on_each_pair's_order": {"agree": 224, "disagree": 10, "too_close_to_tell": 42}}, "HSE06 against r²SCAN": {"on_each_member's_sign": {"agree": 24, "disagree": 0}, "on_each_pair's_order": {"agree": 239, "disagree": 1, "too_close_to_tell": 36}, "mean_difference": -0.133, "mean_absolute_difference_as_percent_of_the_mean_size": 10.0, "mean_absolute_difference_in_changes_between_members_as_percent_of_their_mean_size": 17.5}, "DD-PBE0 against r²SCAN": {"on_each_member's_sign": {"agree": 24, "disagree": 0}, "on_each_pair's_order": {"agree": 237, "disagree": 1, "too_close_to_tell": 38}, "mean_difference": -0.452, "mean_absolute_difference_as_percent_of_the_mean_size": 33.9, "mean_absolute_difference_in_changes_between_members_as_percent_of_their_mean_size": 18.2}, "HISS against r²SCAN": {"on_each_member's_sign": {"agree": 24, "disagree": 0}, "on_each_pair's_order": {"agree": 227, "disagree": 9, "too_close_to_tell": 40}, "mean_difference": -0.471, "mean_absolute_difference_as_percent_of_the_mean_size": 35.3, "mean_absolute_difference_in_changes_between_members_as_percent_of_their_mean_size": 38.2}, "HSE06, relaxed against r²SCAN": {"on_each_member's_sign": {"agree": 20, "disagree": 0}, "on_each_pair's_order": {"agree": 165, "disagree": 1, "too_close_to_tell": 24}, "mean_difference": -0.175, "mean_absolute_difference_as_percent_of_the_mean_size": 12.5, "mean_absolute_difference_in_changes_between_members_as_percent_of_their_mean_size": 18.4}}}, {"quantity": "the formation energy at charge +1, in eV", "methods_and_checks": ["Plane-wave PAW DFT, in periodic amorphous cells of about 72 metal atoms that a learned potential quenched and r²SCAN relaxed. r²SCAN found the structures, and the hybrids are single points there. DD-PBE0 has 1/ε∞ of exact exchange, and HISS is a double range-separated hybrid. \"HSE06, relaxed\" is no single point, but has each structure converged again in HSE06. At each charge DFT relaxed starting structures about the site, and for a full shell that stayed there a learned potential proposed more. The lowest form at the site was taken, which needn't be the lowest in the cell. Where hops were searched, it then settled, step by step, into any lower minimum that it reaches with its electrons kept, either over less than 0.2 eV or, if that minimum is no hop away, by a way no higher than its lowest hop. Values are for the settled form unless they say otherwise. Only forms with the H on metal were searched, and a hydroxyl beside trapped electrons may lie lower. Further electrons count as the defect's if a metal within 4.2 Å of the H has a good share of them, so their trap may be a new bond beside it. Some starts at −1 moved metals or an O by 1 to 3 Å to make room for one, and how fast such a form arises is unknown. The learned potential followed up only the first round of those starts, and only where that gave a new or lower form. A formation energy has the Fermi level at the conduction edge, counts O from ½O₂ and H from ½H₂ at rest, and has Kumagai and Oba's correction for a charge's images. A level (q/q′) is the Fermi level at which those charges tie. Levels are counted from the same method's conduction edge in the perfect cell, with its atoms at rest, so a negative one is in the gap and a positive one in the band. A site that has no such form, as one that traps nothing, has no value. From each method's conduction edge, 29 levels lay on average 0.57 eV higher in r²SCAN than in the RPA with G₀W₀'s edge, and 0.40 higher in HSE06 (19 and 14% of G₀W₀'s gap). DD-PBE0's and HISS's differed from the RPA's by 2 and 5% of it (root mean squares), though their gaps are 17% wider. In a larger sample r²SCAN's offset from the RPA was about 60% greater in Ga₂O₃ than in In-rich films, and HSE06's 35% (from seven and eight levels), so both probably understate a fall in levels with Ga. Shallow forms may ionise in a larger cell, and are commonest in films with little Ga. We found no measured thermodynamic level or formation energy of this defect in an amorphous film, so those and their trends with composition are unchecked. In crystalline ZnO, r²SCAN makes H on an O site a shallow donor, as is observed. Five of hydrogen's harmonic wavenumbers in crystalline ZnO and In₂O₃ were 5.3% from measured ones in r²SCAN (root mean square, with the stretches' anharmonicity taken out), which just misses our bar of 5%. This defect's two were 8% low and 5% high. HSE06's gap of amorphous InGaZnO₄ is 21% under measured ones, and DD-PBE0's and HISS's are 8 to 9% over."], "members": [{"member": "cell 1, site 102 (In2Ga2)", "r²SCAN": 2.94, "HSE06": 2.96, "DD-PBE0": 3.3, "HISS": 3.83}, {"member": "cell 1, site 148 (InGa2)", "r²SCAN": 2.63, "HSE06": 2.67, "DD-PBE0": 3.0, "HISS": 3.38, "HSE06, relaxed": 2.73}, {"member": "cell 1, site 87 (In3Ga)", "r²SCAN": 3.0, "HSE06": 2.98, "DD-PBE0": 3.31, "HISS": 3.57, "HSE06, relaxed": 3.04}, {"member": "cell 2, site 136 (In3Ga)", "r²SCAN": 3.2, "HSE06": 3.19, "DD-PBE0": 3.53, "HISS": 3.93, "HSE06, relaxed": 3.22}, {"member": "cell 2, site 144 (In3Ga)", "r²SCAN": 3.34, "HSE06": 3.49, "DD-PBE0": 3.83, "HISS": 4.39, "HSE06, relaxed": 3.59}, {"member": "cell 2, site 76 (InGa2)", "r²SCAN": 2.78, "HSE06": 2.81, "DD-PBE0": 3.14, "HISS": 3.45, "HSE06, relaxed": 2.84}, {"member": "cell 3, site 103 (In4)", "r²SCAN": 2.34, "HSE06": 2.29, "DD-PBE0": 2.62, "HISS": 2.89, "HSE06, relaxed": 2.32}, {"member": "cell 3, site 142 (InGa2)", "r²SCAN": 3.57, "HSE06": 3.57, "DD-PBE0": 3.9, "HISS": 4.2, "HSE06, relaxed": 3.59}, {"member": "cell 3, site 144 (In2Ga)", "r²SCAN": 2.83, "HSE06": 2.62, "DD-PBE0": 2.95, "HISS": 2.98, "HSE06, relaxed": 2.67}, {"member": "cell 4, site 122 (In3Ga)", "r²SCAN": 3.23, "HSE06": 3.18, "DD-PBE0": 3.51, "HISS": 3.86, "HSE06, relaxed": 3.22}, {"member": "cell 4, site 145 (In4)", "r²SCAN": 2.43, "HSE06": 2.26, "DD-PBE0": 2.59, "HISS": 2.77, "HSE06, relaxed": 2.3}, {"member": "cell 4, site 170 (In3)", "r²SCAN": 2.61, "HSE06": 2.61, "DD-PBE0": 2.95, "HISS": 3.31, "HSE06, relaxed": 2.63}, {"member": "cell 5, site 76 (In3Ga)", "r²SCAN": 3.13, "HSE06": 3.08, "DD-PBE0": 3.41, "HISS": 3.68, "HSE06, relaxed": 3.11}, {"member": "cell 5, site 78 (In3Ga)", "r²SCAN": 2.73, "HSE06": 2.74, "DD-PBE0": 3.08, "HISS": 3.45, "HSE06, relaxed": 2.76}, {"member": "cell 5, site 89 (In4)", "r²SCAN": 3.69, "HSE06": 3.62, "DD-PBE0": 3.97, "HISS": 4.32, "HSE06, relaxed": 3.64}, {"member": "cell 6, site 129 (In4)", "r²SCAN": 2.9, "HSE06": 2.86, "DD-PBE0": 3.19, "HISS": 3.51, "HSE06, relaxed": 2.88}, {"member": "cell 6, site 169 (In3)", "r²SCAN": 2.75, "HSE06": 2.67, "DD-PBE0": 2.99, "HISS": 3.2, "HSE06, relaxed": 2.7}, {"member": "cell 6, site 172 (In3Ga)", "r²SCAN": 2.64, "HSE06": 2.59, "DD-PBE0": 2.92, "HISS": 3.22, "HSE06, relaxed": 2.61}, {"member": "cell 7, site 149 (In2Ga2)", "r²SCAN": 2.56, "HSE06": 2.6, "DD-PBE0": 2.93, "HISS": 3.27}, {"member": "cell 7, site 156 (In4)", "r²SCAN": 2.71, "HSE06": 2.56, "DD-PBE0": 2.89, "HISS": 3.08, "HSE06, relaxed": 2.59}, {"member": "cell 7, site 162 (In3Ga)", "r²SCAN": 2.98, "HSE06": 3.0, "DD-PBE0": 3.33, "HISS": 3.73, "HSE06, relaxed": 3.02}, {"member": "cell 8, site 112 (In3Ga)", "r²SCAN": 3.31, "HSE06": 3.27, "DD-PBE0": 3.6, "HISS": 3.88, "HSE06, relaxed": 3.31}, {"member": "cell 8, site 176 (In4)", "r²SCAN": 2.59, "HSE06": 2.52, "DD-PBE0": 2.85, "HISS": 3.1, "HSE06, relaxed": 2.55}, {"member": "cell 8, site 91 (In3Ga)", "r²SCAN": 3.21, "HSE06": 3.15, "DD-PBE0": 3.49, "HISS": 3.79, "HSE06, relaxed": 3.18}], "agreement": {"margin": 0.05, "all methods": {"on_each_member's_sign": {"agree": 24, "disagree": 0}, "on_each_pair's_order": {"agree": 223, "disagree": 20, "too_close_to_tell": 33}}, "HSE06 against r²SCAN": {"on_each_member's_sign": {"agree": 24, "disagree": 0}, "on_each_pair's_order": {"agree": 238, "disagree": 2, "too_close_to_tell": 36}, "mean_difference": -0.0337, "mean_absolute_difference_as_percent_of_the_mean_size": 2.0, "mean_absolute_difference_in_changes_between_members_as_percent_of_their_mean_size": 20.1}, "DD-PBE0 against r²SCAN": {"on_each_member's_sign": {"agree": 24, "disagree": 0}, "on_each_pair's_order": {"agree": 238, "disagree": 3, "too_close_to_tell": 35}, "mean_difference": 0.299, "mean_absolute_difference_as_percent_of_the_mean_size": 10.2, "mean_absolute_difference_in_changes_between_members_as_percent_of_their_mean_size": 20.4}, "HISS against r²SCAN": {"on_each_member's_sign": {"agree": 24, "disagree": 0}, "on_each_pair's_order": {"agree": 226, "disagree": 20, "too_close_to_tell": 30}, "mean_difference": 0.612, "mean_absolute_difference_as_percent_of_the_mean_size": 21.0, "mean_absolute_difference_in_changes_between_members_as_percent_of_their_mean_size": 48.1}, "HSE06, relaxed against r²SCAN": {"on_each_member's_sign": {"agree": 22, "disagree": 0}, "on_each_pair's_order": {"agree": 199, "disagree": 3, "too_close_to_tell": 29}, "mean_difference": -0.00455, "mean_absolute_difference_as_percent_of_the_mean_size": 2.0, "mean_absolute_difference_in_changes_between_members_as_percent_of_their_mean_size": 21.1}}}, {"quantity": "the formation energy at charge −1, in eV", "methods_and_checks": ["Plane-wave PAW DFT, in periodic amorphous cells of about 72 metal atoms that a learned potential quenched and r²SCAN relaxed. r²SCAN found the structures, and the hybrids are single points there. DD-PBE0 has 1/ε∞ of exact exchange, and HISS is a double range-separated hybrid. \"HSE06, relaxed\" is no single point, but has each structure converged again in HSE06. At each charge DFT relaxed starting structures about the site, and for a full shell that stayed there a learned potential proposed more. The lowest form at the site was taken, which needn't be the lowest in the cell. Where hops were searched, it then settled, step by step, into any lower minimum that it reaches with its electrons kept, either over less than 0.2 eV or, if that minimum is no hop away, by a way no higher than its lowest hop. Values are for the settled form unless they say otherwise. Only forms with the H on metal were searched, and a hydroxyl beside trapped electrons may lie lower. Further electrons count as the defect's if a metal within 4.2 Å of the H has a good share of them, so their trap may be a new bond beside it. Some starts at −1 moved metals or an O by 1 to 3 Å to make room for one, and how fast such a form arises is unknown. The learned potential followed up only the first round of those starts, and only where that gave a new or lower form. A formation energy has the Fermi level at the conduction edge, counts O from ½O₂ and H from ½H₂ at rest, and has Kumagai and Oba's correction for a charge's images. A level (q/q′) is the Fermi level at which those charges tie. Levels are counted from the same method's conduction edge in the perfect cell, with its atoms at rest, so a negative one is in the gap and a positive one in the band. A site that has no such form, as one that traps nothing, has no value. From each method's conduction edge, 29 levels lay on average 0.57 eV higher in r²SCAN than in the RPA with G₀W₀'s edge, and 0.40 higher in HSE06 (19 and 14% of G₀W₀'s gap). DD-PBE0's and HISS's differed from the RPA's by 2 and 5% of it (root mean squares), though their gaps are 17% wider. In a larger sample r²SCAN's offset from the RPA was about 60% greater in Ga₂O₃ than in In-rich films, and HSE06's 35% (from seven and eight levels), so both probably understate a fall in levels with Ga. Shallow forms may ionise in a larger cell, and are commonest in films with little Ga. We found no measured thermodynamic level or formation energy of this defect in an amorphous film, so those and their trends with composition are unchecked. In crystalline ZnO, r²SCAN makes H on an O site a shallow donor, as is observed. Five of hydrogen's harmonic wavenumbers in crystalline ZnO and In₂O₃ were 5.3% from measured ones in r²SCAN (root mean square, with the stretches' anharmonicity taken out), which just misses our bar of 5%. This defect's two were 8% low and 5% high. HSE06's gap of amorphous InGaZnO₄ is 21% under measured ones, and DD-PBE0's and HISS's are 8 to 9% over."], "members": [{"member": "cell 1, site 102 (In2Ga2)", "note": "Its trapped form is shallow in r²SCAN.", "r²SCAN": 5.02, "HSE06": 4.49, "DD-PBE0": 4.18, "HISS": 4.22, "HSE06, relaxed": 4.42}, {"member": "cell 1, site 148 (InGa2)", "r²SCAN": 5.44, "HSE06": 5.17, "DD-PBE0": 4.87, "HISS": 5.38, "HSE06, relaxed": 5.13}, {"member": "cell 1, site 87 (In3Ga)", "note": "Its trapped form is shallow in r²SCAN.", "r²SCAN": 5.33, "HSE06": 5.06, "DD-PBE0": 4.77, "HISS": 5.13, "HSE06, relaxed": 5.02}, {"member": "cell 2, site 136 (In3Ga)", "note": "Its trapped form is shallow in r²SCAN.", "r²SCAN": 4.75, "HSE06": 4.4, "DD-PBE0": 4.11, "HISS": 4.51, "HSE06, relaxed": 4.33}, {"member": "cell 2, site 144 (In3Ga)", "note": "Its trapped form is shallow in r²SCAN.", "r²SCAN": 4.67, "HSE06": 4.17, "DD-PBE0": 3.87, "HISS": 4.03, "HSE06, relaxed": 4.08}, {"member": "cell 2, site 76 (InGa2)", "r²SCAN": 4.57, "HSE06": 4.28, "DD-PBE0": 3.96, "HISS": 4.26}, {"member": "cell 3, site 103 (In4)", "note": "Its trapped form is shallow in r²SCAN.", "r²SCAN": 5.96, "HSE06": 5.68, "DD-PBE0": 5.37, "HISS": 5.78, "HSE06, relaxed": 5.62}, {"member": "cell 3, site 142 (InGa2)", "note": "Its trapped form is shallow in r²SCAN.", "r²SCAN": 5.35, "HSE06": 5.09, "DD-PBE0": 4.79, "HISS": 5.16, "HSE06, relaxed": 5.04}, {"member": "cell 3, site 144 (In2Ga)", "r²SCAN": 4.88, "HSE06": 4.22, "DD-PBE0": 3.9, "HISS": 3.89, "HSE06, relaxed": 4.16}, {"member": "cell 4, site 122 (In3Ga)", "r²SCAN": 5.54, "HSE06": 5.21, "DD-PBE0": 4.91, "HISS": 5.3, "HSE06, relaxed": 5.18}, {"member": "cell 4, site 145 (In4)", "note": "Its trapped form is shallow in r²SCAN.", "r²SCAN": 5.44, "HSE06": 4.98, "DD-PBE0": 4.68, "HISS": 4.99, "HSE06, relaxed": 4.88}, {"member": "cell 4, site 170 (In3)", "note": "Its trapped form is shallow in r²SCAN.", "r²SCAN": 5.0, "HSE06": 4.71, "DD-PBE0": 4.42, "HISS": 4.82, "HSE06, relaxed": 4.62}, {"member": "cell 5, site 76 (In3Ga)", "r²SCAN": 6.89, "HSE06": 6.57, "DD-PBE0": 6.27, "HISS": 6.75, "HSE06, relaxed": 6.53}, {"member": "cell 5, site 78 (In3Ga)", "note": "Its trapped form is shallow in r²SCAN.", "r²SCAN": 4.37, "HSE06": 4.1, "DD-PBE0": 3.8, "HISS": 4.22, "HSE06, relaxed": 4.06}, {"member": "cell 5, site 89 (In4)", "note": "Its trapped form is shallow in r²SCAN.", "r²SCAN": 5.48, "HSE06": 5.06, "DD-PBE0": 4.77, "HISS": 5.14, "HSE06, relaxed": 5.01}, {"member": "cell 6, site 129 (In4)", "note": "Its trapped form is shallow in r²SCAN.", "r²SCAN": 4.9, "HSE06": 4.56, "DD-PBE0": 4.26, "HISS": 4.62, "HSE06, relaxed": 4.52}, {"member": "cell 6, site 169 (In3)", "note": "Its trapped form is shallow in r²SCAN.", "r²SCAN": 4.99, "HSE06": 4.64, "DD-PBE0": 4.36, "HISS": 4.7}, {"member": "cell 6, site 172 (In3Ga)", "note": "Its trapped form is shallow in r²SCAN.", "r²SCAN": 5.32, "HSE06": 4.95, "DD-PBE0": 4.65, "HISS": 4.97, "HSE06, relaxed": 4.89}, {"member": "cell 7, site 149 (In2Ga2)", "note": "Its trapped form is shallow in r²SCAN.", "r²SCAN": 4.18, "HSE06": 4.0, "DD-PBE0": 3.72, "HISS": 4.18}, {"member": "cell 7, site 156 (In4)", "note": "Its trapped form is shallow in r²SCAN.", "r²SCAN": 4.92, "HSE06": 4.46, "DD-PBE0": 4.18, "HISS": 4.48, "HSE06, relaxed": 4.39}, {"member": "cell 7, site 162 (In3Ga)", "r²SCAN": 6.33, "HSE06": 6.06, "DD-PBE0": 5.75, "HISS": 6.18, "HSE06, relaxed": 5.98}, {"member": "cell 8, site 112 (In3Ga)", "note": "Its trapped form is shallow in r²SCAN.", "r²SCAN": 5.54, "HSE06": 5.42, "DD-PBE0": 5.16, "HISS": 5.72, "HSE06, relaxed": 5.35}, {"member": "cell 8, site 176 (In4)", "note": "Its trapped form is shallow in r²SCAN.", "r²SCAN": 5.73, "HSE06": 5.38, "DD-PBE0": 5.07, "HISS": 5.42, "HSE06, relaxed": 5.32}, {"member": "cell 8, site 91 (In3Ga)", "note": "Its trapped form is shallow in r²SCAN.", "r²SCAN": 6.14, "HSE06": 5.7, "DD-PBE0": 5.4, "HISS": 5.58, "HSE06, relaxed": 5.66}], "agreement": {"margin": 0.05, "all methods": {"on_each_member's_sign": {"agree": 24, "disagree": 0}, "on_each_pair's_order": {"agree": 236, "disagree": 17, "too_close_to_tell": 23}}, "HSE06 against r²SCAN": {"on_each_member's_sign": {"agree": 24, "disagree": 0}, "on_each_pair's_order": {"agree": 249, "disagree": 6, "too_close_to_tell": 21}, "mean_difference": -0.349, "mean_absolute_difference_as_percent_of_the_mean_size": 6.6, "mean_absolute_difference_in_changes_between_members_as_percent_of_their_mean_size": 18.2}, "DD-PBE0 against r²SCAN": {"on_each_member's_sign": {"agree": 24, "disagree": 0}, "on_each_pair's_order": {"agree": 249, "disagree": 7, "too_close_to_tell": 20}, "mean_difference": -0.647, "mean_absolute_difference_as_percent_of_the_mean_size": 12.2, "mean_absolute_difference_in_changes_between_members_as_percent_of_their_mean_size": 19.0}, "HISS against r²SCAN": {"on_each_member's_sign": {"agree": 24, "disagree": 0}, "on_each_pair's_order": {"agree": 236, "disagree": 17, "too_close_to_tell": 23}, "mean_difference": -0.305, "mean_absolute_difference_as_percent_of_the_mean_size": 6.1, "mean_absolute_difference_in_changes_between_members_as_percent_of_their_mean_size": 38.1}, "HSE06, relaxed against r²SCAN": {"on_each_member's_sign": {"agree": 21, "disagree": 0}, "on_each_pair's_order": {"agree": 187, "disagree": 4, "too_close_to_tell": 19}, "mean_difference": -0.42, "mean_absolute_difference_as_percent_of_the_mean_size": 7.8, "mean_absolute_difference_in_changes_between_members_as_percent_of_their_mean_size": 20.9}}}, {"quantity": "the energy of filling the same site's vacancy from H₂, from charge 0 to +1, for each H and with electrons at the conduction edge, in eV", "methods_and_checks": ["Plane-wave PAW DFT, in periodic amorphous cells of about 72 metal atoms that a learned potential quenched and r²SCAN relaxed. r²SCAN found the structures, and the hybrids are single points there. DD-PBE0 has 1/ε∞ of exact exchange, and HISS is a double range-separated hybrid. \"HSE06, relaxed\" is no single point, but has each structure converged again in HSE06. At each charge DFT relaxed starting structures about the site, and for a full shell that stayed there a learned potential proposed more. The lowest form at the site was taken, which needn't be the lowest in the cell. Where hops were searched, it then settled, step by step, into any lower minimum that it reaches with its electrons kept, either over less than 0.2 eV or, if that minimum is no hop away, by a way no higher than its lowest hop. Values are for the settled form unless they say otherwise. Only forms with the H on metal were searched, and a hydroxyl beside trapped electrons may lie lower. Further electrons count as the defect's if a metal within 4.2 Å of the H has a good share of them, so their trap may be a new bond beside it. Some starts at −1 moved metals or an O by 1 to 3 Å to make room for one, and how fast such a form arises is unknown. The learned potential followed up only the first round of those starts, and only where that gave a new or lower form. A formation energy has the Fermi level at the conduction edge, counts O from ½O₂ and H from ½H₂ at rest, and has Kumagai and Oba's correction for a charge's images. A level (q/q′) is the Fermi level at which those charges tie. Levels are counted from the same method's conduction edge in the perfect cell, with its atoms at rest, so a negative one is in the gap and a positive one in the band. A site that has no such form, as one that traps nothing, has no value. From each method's conduction edge, 29 levels lay on average 0.57 eV higher in r²SCAN than in the RPA with G₀W₀'s edge, and 0.40 higher in HSE06 (19 and 14% of G₀W₀'s gap). DD-PBE0's and HISS's differed from the RPA's by 2 and 5% of it (root mean squares), though their gaps are 17% wider. In a larger sample r²SCAN's offset from the RPA was about 60% greater in Ga₂O₃ than in In-rich films, and HSE06's 35% (from seven and eight levels), so both probably understate a fall in levels with Ga. Shallow forms may ionise in a larger cell, and are commonest in films with little Ga. We found no measured thermodynamic level or formation energy of this defect in an amorphous film, so those and their trends with composition are unchecked. In crystalline ZnO, r²SCAN makes H on an O site a shallow donor, as is observed. Five of hydrogen's harmonic wavenumbers in crystalline ZnO and In₂O₃ were 5.3% from measured ones in r²SCAN (root mean square, with the stretches' anharmonicity taken out), which just misses our bar of 5%. This defect's two were 8% low and 5% high. HSE06's gap of amorphous InGaZnO₄ is 21% under measured ones, and DD-PBE0's and HISS's are 8 to 9% over."], "members": [{"member": "cell 1, site 102 (In2Ga2)", "note": "The bare vacancy is shallow in r²SCAN.", "r²SCAN": -1.22, "HSE06": -1.01, "DD-PBE0": -0.69, "HISS": -0.62}, {"member": "cell 1, site 148 (InGa2)", "r²SCAN": -0.64, "HSE06": -0.42, "DD-PBE0": -0.12, "HISS": -0.19, "HSE06, relaxed": -0.36}, {"member": "cell 2, site 136 (In3Ga)", "r²SCAN": -0.81, "HSE06": -0.58, "DD-PBE0": -0.27, "HISS": -0.29, "HSE06, relaxed": -0.56}, {"member": "cell 2, site 144 (In3Ga)", "note": "The bare vacancy is shallow in r²SCAN.", "r²SCAN": -0.52, "HSE06": -0.37, "DD-PBE0": -0.08, "HISS": -0.24, "HSE06, relaxed": -0.27}, {"member": "cell 2, site 76 (InGa2)", "r²SCAN": -0.68, "HSE06": -0.48, "DD-PBE0": -0.17, "HISS": -0.29, "HSE06, relaxed": -0.36}, {"member": "cell 3, site 103 (In4)", "note": "The bare vacancy is shallow in r²SCAN.", "r²SCAN": -0.38, "HSE06": -0.1, "DD-PBE0": 0.2, "HISS": 0.17, "HSE06, relaxed": -0.05}, {"member": "cell 3, site 142 (InGa2)", "r²SCAN": -0.51, "HSE06": -0.42, "DD-PBE0": -0.11, "HISS": -0.31, "HSE06, relaxed": -0.39}, {"member": "cell 3, site 144 (In2Ga)", "r²SCAN": -0.91, "HSE06": -0.79, "DD-PBE0": -0.48, "HISS": -0.69, "HSE06, relaxed": -0.75}, {"member": "cell 4, site 122 (In3Ga)", "r²SCAN": -0.7, "HSE06": -0.46, "DD-PBE0": -0.15, "HISS": -0.24, "HSE06, relaxed": -0.41}, {"member": "cell 4, site 170 (In3)", "note": "The bare vacancy is shallow in r²SCAN.", "r²SCAN": -0.78, "HSE06": -0.59, "DD-PBE0": -0.29, "HISS": -0.43}, {"member": "cell 5, site 76 (In3Ga)", "note": "The bare vacancy is shallow in r²SCAN.", "r²SCAN": -1.03, "HSE06": -0.88, "DD-PBE0": -0.59, "HISS": -0.81, "HSE06, relaxed": -0.84}, {"member": "cell 5, site 78 (In3Ga)", "note": "The bare vacancy is shallow in r²SCAN.", "r²SCAN": -0.39, "HSE06": -0.27, "DD-PBE0": 0.02, "HISS": -0.16, "HSE06, relaxed": -0.22}, {"member": "cell 5, site 89 (In4)", "r²SCAN": -0.54, "HSE06": -0.37, "DD-PBE0": -0.06, "HISS": -0.18, "HSE06, relaxed": -0.35}, {"member": "cell 6, site 129 (In4)", "note": "The bare vacancy is shallow in r²SCAN.", "r²SCAN": -0.73, "HSE06": -0.54, "DD-PBE0": -0.25, "HISS": -0.42, "HSE06, relaxed": -0.46}, {"member": "cell 6, site 169 (In3)", "r²SCAN": -0.83, "HSE06": -0.6, "DD-PBE0": -0.3, "HISS": -0.44, "HSE06, relaxed": -0.56}, {"member": "cell 7, site 149 (In2Ga2)", "note": "The bare vacancy is shallow in r²SCAN.", "r²SCAN": -1.23, "HSE06": -1.17, "DD-PBE0": -0.91, "HISS": -1.24}, {"member": "cell 7, site 156 (In4)", "note": "The bare vacancy is shallow in r²SCAN.", "r²SCAN": -0.7, "HSE06": -0.58, "DD-PBE0": -0.3, "HISS": -0.56, "HSE06, relaxed": -0.53}, {"member": "cell 7, site 162 (In3Ga)", "note": "The bare vacancy is shallow in r²SCAN.", "r²SCAN": -0.71, "HSE06": -0.55, "DD-PBE0": -0.27, "HISS": -0.47, "HSE06, relaxed": -0.47}, {"member": "cell 8, site 112 (In3Ga)", "r²SCAN": -0.62, "HSE06": -0.45, "DD-PBE0": -0.15, "HISS": -0.3, "HSE06, relaxed": -0.41}, {"member": "cell 8, site 176 (In4)", "note": "The bare vacancy is shallow in r²SCAN.", "r²SCAN": -1.13, "HSE06": -0.94, "DD-PBE0": -0.65, "HISS": -0.83, "HSE06, relaxed": -0.89}], "agreement": {"margin": 0.05, "all methods": {"on_each_member's_sign": {"agree": 18, "disagree": 1, "too_close_to_tell": 1}, "on_each_pair's_order": {"agree": 136, "disagree": 12, "too_close_to_tell": 42}}, "HSE06 against r²SCAN": {"on_each_member's_sign": {"agree": 20, "disagree": 0}, "on_each_pair's_order": {"agree": 154, "disagree": 0, "too_close_to_tell": 36}, "mean_difference": 0.175, "mean_absolute_difference_as_percent_of_the_mean_size": 23.2, "mean_absolute_difference_in_changes_between_members_as_percent_of_their_mean_size": 22.3}, "DD-PBE0 against r²SCAN": {"on_each_member's_sign": {"agree": 18, "disagree": 1, "too_close_to_tell": 1}, "on_each_pair's_order": {"agree": 153, "disagree": 0, "too_close_to_tell": 37}, "mean_difference": 0.472, "mean_absolute_difference_as_percent_of_the_mean_size": 62.7, "mean_absolute_difference_in_changes_between_members_as_percent_of_their_mean_size": 25.5}, "HISS against r²SCAN": {"on_each_member's_sign": {"agree": 19, "disagree": 1}, "on_each_pair's_order": {"agree": 139, "disagree": 11, "too_close_to_tell": 40}, "mean_difference": 0.326, "mean_absolute_difference_as_percent_of_the_mean_size": 43.4, "mean_absolute_difference_in_changes_between_members_as_percent_of_their_mean_size": 59.4}, "HSE06, relaxed against r²SCAN": {"on_each_member's_sign": {"agree": 16, "disagree": 0, "too_close_to_tell": 1}, "on_each_pair's_order": {"agree": 105, "disagree": 0, "too_close_to_tell": 31}, "mean_difference": 0.232, "mean_absolute_difference_as_percent_of_the_mean_size": 33.4, "mean_absolute_difference_in_changes_between_members_as_percent_of_their_mean_size": 29.5}}}, {"quantity": "the energy of filling the same site's vacancy from H₂, from charge +2 to +1, for each H and with electrons at the conduction edge, in eV", "methods_and_checks": ["Plane-wave PAW DFT, in periodic amorphous cells of about 72 metal atoms that a learned potential quenched and r²SCAN relaxed. r²SCAN found the structures, and the hybrids are single points there. DD-PBE0 has 1/ε∞ of exact exchange, and HISS is a double range-separated hybrid. \"HSE06, relaxed\" is no single point, but has each structure converged again in HSE06. At each charge DFT relaxed starting structures about the site, and for a full shell that stayed there a learned potential proposed more. The lowest form at the site was taken, which needn't be the lowest in the cell. Where hops were searched, it then settled, step by step, into any lower minimum that it reaches with its electrons kept, either over less than 0.2 eV or, if that minimum is no hop away, by a way no higher than its lowest hop. Values are for the settled form unless they say otherwise. Only forms with the H on metal were searched, and a hydroxyl beside trapped electrons may lie lower. Further electrons count as the defect's if a metal within 4.2 Å of the H has a good share of them, so their trap may be a new bond beside it. Some starts at −1 moved metals or an O by 1 to 3 Å to make room for one, and how fast such a form arises is unknown. The learned potential followed up only the first round of those starts, and only where that gave a new or lower form. A formation energy has the Fermi level at the conduction edge, counts O from ½O₂ and H from ½H₂ at rest, and has Kumagai and Oba's correction for a charge's images. A level (q/q′) is the Fermi level at which those charges tie. Levels are counted from the same method's conduction edge in the perfect cell, with its atoms at rest, so a negative one is in the gap and a positive one in the band. A site that has no such form, as one that traps nothing, has no value. From each method's conduction edge, 29 levels lay on average 0.57 eV higher in r²SCAN than in the RPA with G₀W₀'s edge, and 0.40 higher in HSE06 (19 and 14% of G₀W₀'s gap). DD-PBE0's and HISS's differed from the RPA's by 2 and 5% of it (root mean squares), though their gaps are 17% wider. In a larger sample r²SCAN's offset from the RPA was about 60% greater in Ga₂O₃ than in In-rich films, and HSE06's 35% (from seven and eight levels), so both probably understate a fall in levels with Ga. Shallow forms may ionise in a larger cell, and are commonest in films with little Ga. We found no measured thermodynamic level or formation energy of this defect in an amorphous film, so those and their trends with composition are unchecked. In crystalline ZnO, r²SCAN makes H on an O site a shallow donor, as is observed. Five of hydrogen's harmonic wavenumbers in crystalline ZnO and In₂O₃ were 5.3% from measured ones in r²SCAN (root mean square, with the stretches' anharmonicity taken out), which just misses our bar of 5%. This defect's two were 8% low and 5% high. HSE06's gap of amorphous InGaZnO₄ is 21% under measured ones, and DD-PBE0's and HISS's are 8 to 9% over."], "members": [{"member": "cell 1, site 102 (In2Ga2)", "r²SCAN": 0.67, "HSE06": 0.64, "DD-PBE0": 0.31, "HISS": 0.38}, {"member": "cell 1, site 148 (InGa2)", "r²SCAN": 0.57, "HSE06": 0.67, "DD-PBE0": 0.35, "HISS": 0.49, "HSE06, relaxed": 0.63}, {"member": "cell 2, site 136 (In3Ga)", "r²SCAN": 0.04, "HSE06": 0.03, "DD-PBE0": -0.29, "HISS": -0.18, "HSE06, relaxed": -0.02}, {"member": "cell 2, site 144 (In3Ga)", "r²SCAN": 0.62, "HSE06": 0.58, "DD-PBE0": 0.25, "HISS": 0.26, "HSE06, relaxed": 0.53}, {"member": "cell 2, site 76 (InGa2)", "r²SCAN": 0.0, "HSE06": -0.06, "DD-PBE0": -0.39, "HISS": -0.51, "HSE06, relaxed": -0.15}, {"member": "cell 3, site 103 (In4)", "r²SCAN": -0.08, "HSE06": -0.27, "DD-PBE0": -0.61, "HISS": -0.79, "HSE06, relaxed": -0.28}, {"member": "cell 3, site 142 (InGa2)", "r²SCAN": -0.09, "HSE06": -0.19, "DD-PBE0": -0.52, "HISS": -0.65, "HSE06, relaxed": -0.21}, {"member": "cell 3, site 144 (In2Ga)", "r²SCAN": -0.63, "HSE06": -0.91, "DD-PBE0": -1.25, "HISS": -1.63, "HSE06, relaxed": -0.93}, {"member": "cell 4, site 122 (In3Ga)", "r²SCAN": -0.42, "HSE06": -0.5, "DD-PBE0": -0.83, "HISS": -0.94, "HSE06, relaxed": -0.52}, {"member": "cell 4, site 145 (In4)", "r²SCAN": 0.91, "HSE06": 0.84, "DD-PBE0": 0.51, "HISS": 0.48, "HSE06, relaxed": 0.81}, {"member": "cell 4, site 170 (In3)", "r²SCAN": 0.11, "HSE06": 0.06, "DD-PBE0": -0.27, "HISS": -0.36, "HSE06, relaxed": 0.08}, {"member": "cell 5, site 76 (In3Ga)", "r²SCAN": 0.59, "HSE06": 0.43, "DD-PBE0": 0.09, "HISS": -0.11, "HSE06, relaxed": 0.41}, {"member": "cell 5, site 78 (In3Ga)", "r²SCAN": 0.42, "HSE06": 0.33, "DD-PBE0": -0.01, "HISS": -0.08, "HSE06, relaxed": 0.28}, {"member": "cell 5, site 89 (In4)", "r²SCAN": -0.2, "HSE06": -0.33, "DD-PBE0": -0.66, "HISS": -0.8}, {"member": "cell 6, site 129 (In4)", "r²SCAN": -0.22, "HSE06": -0.33, "DD-PBE0": -0.66, "HISS": -0.74, "HSE06, relaxed": -0.34}, {"member": "cell 6, site 169 (In3)", "r²SCAN": -0.17, "HSE06": -0.29, "DD-PBE0": -0.62, "HISS": -0.75, "HSE06, relaxed": -0.31}, {"member": "cell 6, site 172 (In3Ga)", "r²SCAN": 0.74, "HSE06": 0.84, "DD-PBE0": 0.53, "HISS": 0.77, "HSE06, relaxed": 0.82}, {"member": "cell 7, site 149 (In2Ga2)", "r²SCAN": 0.01, "HSE06": -0.16, "DD-PBE0": -0.51, "HISS": -0.81}, {"member": "cell 7, site 156 (In4)", "r²SCAN": 0.14, "HSE06": -0.05, "DD-PBE0": -0.39, "HISS": -0.6, "HSE06, relaxed": -0.05}, {"member": "cell 7, site 162 (In3Ga)", "r²SCAN": -0.01, "HSE06": -0.14, "DD-PBE0": -0.48, "HISS": -0.59, "HSE06, relaxed": -0.17}, {"member": "cell 8, site 112 (In3Ga)", "r²SCAN": -0.6, "HSE06": -0.74, "DD-PBE0": -1.08, "HISS": -1.22, "HSE06, relaxed": -0.76}, {"member": "cell 8, site 176 (In4)", "r²SCAN": 0.37, "HSE06": 0.28, "DD-PBE0": -0.05, "HISS": -0.12, "HSE06, relaxed": 0.25}], "agreement": {"margin": 0.05, "all methods": {"on_each_member's_sign": {"agree": 13, "disagree": 5, "too_close_to_tell": 4}, "on_each_pair's_order": {"agree": 195, "disagree": 8, "too_close_to_tell": 28}}, "HSE06 against r²SCAN": {"on_each_member's_sign": {"agree": 17, "disagree": 0, "too_close_to_tell": 5}, "on_each_pair's_order": {"agree": 206, "disagree": 1, "too_close_to_tell": 24}, "mean_difference": -0.0927, "mean_absolute_difference_as_percent_of_the_mean_size": 32.1, "mean_absolute_difference_in_changes_between_members_as_percent_of_their_mean_size": 19.4}, "DD-PBE0 against r²SCAN": {"on_each_member's_sign": {"agree": 14, "disagree": 2, "too_close_to_tell": 6}, "on_each_pair's_order": {"agree": 204, "disagree": 1, "too_close_to_tell": 26}, "mean_difference": -0.425, "mean_absolute_difference_as_percent_of_the_mean_size": 122.9, "mean_absolute_difference_in_changes_between_members_as_percent_of_their_mean_size": 21.1}, "HISS against r²SCAN": {"on_each_member's_sign": {"agree": 13, "disagree": 5, "too_close_to_tell": 4}, "on_each_pair's_order": {"agree": 196, "disagree": 8, "too_close_to_tell": 27}, "mean_difference": -0.512, "mean_absolute_difference_as_percent_of_the_mean_size": 148.9, "mean_absolute_difference_in_changes_between_members_as_percent_of_their_mean_size": 51.4}, "HSE06, relaxed against r²SCAN": {"on_each_member's_sign": {"agree": 15, "disagree": 0, "too_close_to_tell": 4}, "on_each_pair's_order": {"agree": 156, "disagree": 0, "too_close_to_tell": 15}, "mean_difference": -0.117, "mean_absolute_difference_as_percent_of_the_mean_size": 37.1, "mean_absolute_difference_in_changes_between_members_as_percent_of_their_mean_size": 18.4}}}, {"quantity": "the barrier of the lowest hop found at charge +1 (from H on metal to a hydroxyl), in eV", "methods_and_checks": ["Plane-wave PAW DFT, in periodic amorphous cells of about 72 metal atoms that a learned potential quenched and r²SCAN relaxed. r²SCAN found the structures, and the hybrids are single points there. DD-PBE0 has 1/ε∞ of exact exchange, and HISS is a double range-separated hybrid. \"HSE06, relaxed\" is no single point, but has each structure converged again in HSE06. At each charge DFT relaxed starting structures about the site, and for a full shell that stayed there a learned potential proposed more. The lowest form at the site was taken, which needn't be the lowest in the cell. Where hops were searched, it then settled, step by step, into any lower minimum that it reaches with its electrons kept, either over less than 0.2 eV or, if that minimum is no hop away, by a way no higher than its lowest hop. Values are for the settled form unless they say otherwise. Only forms with the H on metal were searched, and a hydroxyl beside trapped electrons may lie lower. Further electrons count as the defect's if a metal within 4.2 Å of the H has a good share of them, so their trap may be a new bond beside it. Some starts at −1 moved metals or an O by 1 to 3 Å to make room for one, and how fast such a form arises is unknown. The learned potential followed up only the first round of those starts, and only where that gave a new or lower form. A hop moves an O or H by over 1.5 Å to another site, or changes what an H is bonded to. It keeps any trapped electrons at every minimum and saddle on its way, and in r²SCAN has a barrier back of at least 0.15 eV. Its barrier is r²SCAN's highest saddle over the start, with no zero-point energy or correction for images. Where it has several, those within 0.1 eV of that one were tested too, and some lower ones, as where its prefactor is large. Its rate adds the waiting time over any of them that lengthens the wait by a quarter or more in some method. An untested one may still be the slowest. A rate is along that one way, and counts no time in any minimum but the start. A hop's end may fall further. A single hop may be undone, so these aren't the activation energies of diffusion. A hop is a site's lowest of its sort in r²SCAN, even where the defect would sooner ionise. A site has no value where none of that sort was converged, and may have none where its search suggests a lower one, so those that have one needn't be typical. Nor has it one in a method in which the hop is shallow, with a filled level at its start or a counted saddle over the conduction edge or within 0.3 eV of it. Against the RPA at the same structures, 36 barriers of defects with H were on average 12% lower in r²SCAN, and 7 to 8% in HSE06 and DD-PBE0, while HISS's scattered by 12%. For 24 of bare vacancies, the root mean square difference was 5% in HSE06 and DD-PBE0, 10% in r²SCAN and 14% in HISS. Converged again in cells eight times as large, in r²SCAN at the lower cutoff, 61 barriers moved by 0.10 eV (root mean square; 12% of their mean), and most where the defect rearranges the film widely. Nine more had saddles whose filled level lay over r²SCAN's conduction edge or within 0.3 eV of it, and at least four of those ionised. Even with their electrons kept at the defect, the nine fell by 25% on average (17% in HSE06 at those structures), and two by over 75%. We found no measured barrier or rate that is known to be this defect's, so these values are unchecked. Models of films' anneals and transistors' drift that were built on like calculations have missed their tests against measurements."], "members": [{"member": "cell 1, site 148 (InGa2)", "r²SCAN": 0.66, "HSE06": 0.69, "DD-PBE0": 0.71, "HISS": 0.9, "HSE06, relaxed": 0.69}, {"member": "cell 1, site 87 (In3Ga)", "r²SCAN": 0.85, "HSE06": 0.99, "DD-PBE0": 1.02, "HISS": 1.31, "HSE06, relaxed": 0.99}, {"member": "cell 2, site 136 (In3Ga)", "r²SCAN": 1.14, "HSE06": 1.24, "DD-PBE0": 1.26, "HISS": 1.46, "HSE06, relaxed": 1.27}, {"member": "cell 2, site 144 (In3Ga)", "r²SCAN": 0.96, "HSE06": 0.77, "DD-PBE0": 0.78, "HISS": 0.69, "HSE06, relaxed": 0.74}, {"member": "cell 2, site 76 (InGa2)", "r²SCAN": 0.83, "HSE06": 0.76, "DD-PBE0": 0.77, "HISS": 0.85, "HSE06, relaxed": 0.82}, {"member": "cell 3, site 103 (In4)", "r²SCAN": 0.57, "HSE06": 0.57, "DD-PBE0": 0.59, "HISS": 0.71, "HSE06, relaxed": 0.58}, {"member": "cell 3, site 142 (InGa2)", "r²SCAN": 1.13, "HSE06": 1.18, "DD-PBE0": 1.19, "HISS": 1.38, "HSE06, relaxed": 1.2}, {"member": "cell 3, site 144 (In2Ga)", "r²SCAN": 1.0, "HSE06": 1.23, "DD-PBE0": 1.25, "HISS": 1.68, "HSE06, relaxed": 1.23}, {"member": "cell 4, site 122 (In3Ga)", "r²SCAN": 1.09, "HSE06": 1.04, "DD-PBE0": 1.05, "HISS": 1.21, "HSE06, relaxed": 1.04}, {"member": "cell 4, site 145 (In4)", "r²SCAN": 1.18, "HSE06": 1.2, "DD-PBE0": 1.22, "HISS": 1.4, "HSE06, relaxed": 1.19}, {"member": "cell 4, site 170 (In3)", "r²SCAN": 1.15, "HSE06": 1.18, "DD-PBE0": 1.2, "HISS": 1.44, "HSE06, relaxed": 1.16}, {"member": "cell 5, site 76 (In3Ga)", "note": "In r²SCAN it would probably ionise first.", "r²SCAN": 1.68, "HSE06": 1.73, "DD-PBE0": 1.75, "HISS": 2.06, "HSE06, relaxed": 1.73}, {"member": "cell 5, site 78 (In3Ga)", "r²SCAN": 0.69, "HSE06": 0.73, "DD-PBE0": 0.75, "HISS": 0.95, "HSE06, relaxed": 0.75}, {"member": "cell 5, site 89 (In4)", "r²SCAN": 1.44, "HSE06": 1.54, "DD-PBE0": 1.56, "HISS": 1.85, "HSE06, relaxed": 1.54}, {"member": "cell 6, site 169 (In3)", "note": "In r²SCAN it would probably ionise first.", "r²SCAN": 1.63, "HSE06": 1.68, "DD-PBE0": 1.71, "HISS": 1.98, "HSE06, relaxed": 1.67}, {"member": "cell 6, site 172 (In3Ga)", "note": "In r²SCAN it would probably ionise first.", "r²SCAN": 1.25, "HSE06": 1.28, "DD-PBE0": 1.3, "HISS": 1.43, "HSE06, relaxed": 1.27}, {"member": "cell 7, site 149 (In2Ga2)", "r²SCAN": 1.27, "HSE06": 1.24, "DD-PBE0": 1.25, "HISS": 1.43}, {"member": "cell 7, site 156 (In4)", "r²SCAN": 0.87, "HSE06": 0.94, "DD-PBE0": 0.96, "HISS": 1.21, "HSE06, relaxed": 0.94}, {"member": "cell 7, site 162 (In3Ga)", "r²SCAN": 1.02, "HSE06": 1.07, "DD-PBE0": 1.09, "HISS": 1.35, "HSE06, relaxed": 1.05}, {"member": "cell 8, site 112 (In3Ga)", "r²SCAN": 1.25, "HSE06": 1.34, "DD-PBE0": 1.35, "HISS": 1.61, "HSE06, relaxed": 1.33}, {"member": "cell 8, site 176 (In4)", "note": "In r²SCAN it would probably ionise first.", "r²SCAN": 2.01, "HSE06": 2.06, "DD-PBE0": 2.09, "HISS": 2.35, "HSE06, relaxed": 2.04}, {"member": "cell 8, site 91 (In3Ga)", "r²SCAN": 1.42, "HSE06": 1.46, "DD-PBE0": 1.47, "HISS": 1.59, "HSE06, relaxed": 1.45}], "agreement": {"margin": 0.05, "all methods": {"on_each_member's_sign": {"agree": 22, "disagree": 0}, "on_each_pair's_order": {"agree": 180, "disagree": 17, "too_close_to_tell": 34}}, "HSE06 against r²SCAN": {"on_each_member's_sign": {"agree": 22, "disagree": 0}, "on_each_pair's_order": {"agree": 195, "disagree": 3, "too_close_to_tell": 33}, "mean_difference": 0.0377, "mean_absolute_difference_as_percent_of_the_mean_size": 6.0, "mean_absolute_difference_in_changes_between_members_as_percent_of_their_mean_size": 21.2}, "DD-PBE0 against r²SCAN": {"on_each_member's_sign": {"agree": 22, "disagree": 0}, "on_each_pair's_order": {"agree": 194, "disagree": 4, "too_close_to_tell": 33}, "mean_difference": 0.0559, "mean_absolute_difference_as_percent_of_the_mean_size": 7.3, "mean_absolute_difference_in_changes_between_members_as_percent_of_their_mean_size": 22.3}, "HISS against r²SCAN": {"on_each_member's_sign": {"agree": 22, "disagree": 0}, "on_each_pair's_order": {"agree": 180, "disagree": 17, "too_close_to_tell": 34}, "mean_difference": 0.261, "mean_absolute_difference_as_percent_of_the_mean_size": 25.1, "mean_absolute_difference_in_changes_between_members_as_percent_of_their_mean_size": 48.3}, "HSE06, relaxed against r²SCAN": {"on_each_member's_sign": {"agree": 21, "disagree": 0}, "on_each_pair's_order": {"agree": 179, "disagree": 5, "too_close_to_tell": 26}, "mean_difference": 0.041, "mean_absolute_difference_as_percent_of_the_mean_size": 6.0, "mean_absolute_difference_in_changes_between_members_as_percent_of_their_mean_size": 21.1}}}, {"quantity": "the barrier of the lowest hop found at charge +1 (H moves among the metals), in eV", "methods_and_checks": ["Plane-wave PAW DFT, in periodic amorphous cells of about 72 metal atoms that a learned potential quenched and r²SCAN relaxed. r²SCAN found the structures, and the hybrids are single points there. DD-PBE0 has 1/ε∞ of exact exchange, and HISS is a double range-separated hybrid. \"HSE06, relaxed\" is no single point, but has each structure converged again in HSE06. At each charge DFT relaxed starting structures about the site, and for a full shell that stayed there a learned potential proposed more. The lowest form at the site was taken, which needn't be the lowest in the cell. Where hops were searched, it then settled, step by step, into any lower minimum that it reaches with its electrons kept, either over less than 0.2 eV or, if that minimum is no hop away, by a way no higher than its lowest hop. Values are for the settled form unless they say otherwise. Only forms with the H on metal were searched, and a hydroxyl beside trapped electrons may lie lower. Further electrons count as the defect's if a metal within 4.2 Å of the H has a good share of them, so their trap may be a new bond beside it. Some starts at −1 moved metals or an O by 1 to 3 Å to make room for one, and how fast such a form arises is unknown. The learned potential followed up only the first round of those starts, and only where that gave a new or lower form. A hop moves an O or H by over 1.5 Å to another site, or changes what an H is bonded to. It keeps any trapped electrons at every minimum and saddle on its way, and in r²SCAN has a barrier back of at least 0.15 eV. Its barrier is r²SCAN's highest saddle over the start, with no zero-point energy or correction for images. Where it has several, those within 0.1 eV of that one were tested too, and some lower ones, as where its prefactor is large. Its rate adds the waiting time over any of them that lengthens the wait by a quarter or more in some method. An untested one may still be the slowest. A rate is along that one way, and counts no time in any minimum but the start. A hop's end may fall further. A single hop may be undone, so these aren't the activation energies of diffusion. A hop is a site's lowest of its sort in r²SCAN, even where the defect would sooner ionise. A site has no value where none of that sort was converged, and may have none where its search suggests a lower one, so those that have one needn't be typical. Nor has it one in a method in which the hop is shallow, with a filled level at its start or a counted saddle over the conduction edge or within 0.3 eV of it. Against the RPA at the same structures, 36 barriers of defects with H were on average 12% lower in r²SCAN, and 7 to 8% in HSE06 and DD-PBE0, while HISS's scattered by 12%. For 24 of bare vacancies, the root mean square difference was 5% in HSE06 and DD-PBE0, 10% in r²SCAN and 14% in HISS. Converged again in cells eight times as large, in r²SCAN at the lower cutoff, 61 barriers moved by 0.10 eV (root mean square; 12% of their mean), and most where the defect rearranges the film widely. Nine more had saddles whose filled level lay over r²SCAN's conduction edge or within 0.3 eV of it, and at least four of those ionised. Even with their electrons kept at the defect, the nine fell by 25% on average (17% in HSE06 at those structures), and two by over 75%. We found no measured barrier or rate that is known to be this defect's, so these values are unchecked. Models of films' anneals and transistors' drift that were built on like calculations have missed their tests against measurements."], "members": [{"member": "cell 1, site 148 (InGa2)", "r²SCAN": 0.92, "HSE06": 0.98, "DD-PBE0": 0.99, "HISS": 1.16, "HSE06, relaxed": 0.97}, {"member": "cell 1, site 87 (In3Ga)", "r²SCAN": 1.91, "HSE06": 1.96, "DD-PBE0": 1.98, "HISS": 2.15, "HSE06, relaxed": 1.97}, {"member": "cell 2, site 136 (In3Ga)", "r²SCAN": 1.97, "HSE06": 1.99, "DD-PBE0": 2.0, "HISS": 2.08, "HSE06, relaxed": 2.03}, {"member": "cell 2, site 76 (InGa2)", "r²SCAN": 0.87, "HSE06": 0.97, "DD-PBE0": 0.97, "HISS": 1.14, "HSE06, relaxed": 1.04}, {"member": "cell 3, site 142 (InGa2)", "r²SCAN": 1.6, "HSE06": 1.4, "DD-PBE0": 1.4, "HISS": 1.35, "HSE06, relaxed": 1.38}, {"member": "cell 3, site 144 (In2Ga)", "r²SCAN": 2.43, "HSE06": 2.4, "DD-PBE0": 2.4, "HISS": 2.52, "HSE06, relaxed": 2.41}, {"member": "cell 4, site 170 (In3)", "r²SCAN": 1.86, "HSE06": 1.64, "DD-PBE0": 1.64, "HISS": 1.54, "HSE06, relaxed": 1.68}, {"member": "cell 5, site 78 (In3Ga)", "r²SCAN": 1.48, "HSE06": 1.45, "DD-PBE0": 1.46, "HISS": 1.54, "HSE06, relaxed": 1.46}, {"member": "cell 6, site 169 (In3)", "note": "In r²SCAN it would probably ionise first.", "r²SCAN": 2.46, "HSE06": 2.43, "DD-PBE0": 2.44, "HISS": 2.57, "HSE06, relaxed": 2.39}, {"member": "cell 6, site 172 (In3Ga)", "note": "In r²SCAN it would probably ionise first.", "r²SCAN": 1.52, "HSE06": 1.46, "DD-PBE0": 1.46, "HISS": 1.48, "HSE06, relaxed": 1.44}, {"member": "cell 7, site 162 (In3Ga)", "r²SCAN": 2.16, "HSE06": 2.11, "DD-PBE0": 2.12, "HISS": 2.09, "HSE06, relaxed": 2.11}, {"member": "cell 8, site 112 (In3Ga)", "r²SCAN": 1.07, "HSE06": 1.01, "DD-PBE0": 1.01, "HISS": 0.98, "HSE06, relaxed": 0.99}, {"member": "cell 8, site 176 (In4)", "note": "In r²SCAN it would probably ionise first.", "r²SCAN": 1.76, "HSE06": 1.7, "DD-PBE0": 1.71, "HISS": 1.7, "HSE06, relaxed": 1.7}, {"member": "cell 8, site 91 (In3Ga)", "r²SCAN": 0.79, "HSE06": 0.77, "DD-PBE0": 0.77, "HISS": 0.72, "HSE06, relaxed": 0.75}], "agreement": {"margin": 0.05, "all methods": {"on_each_member's_sign": {"agree": 14, "disagree": 0}, "on_each_pair's_order": {"agree": 78, "disagree": 7, "too_close_to_tell": 6}}, "HSE06 against r²SCAN": {"on_each_member's_sign": {"agree": 14, "disagree": 0}, "on_each_pair's_order": {"agree": 81, "disagree": 2, "too_close_to_tell": 8}, "mean_difference": -0.0379, "mean_absolute_difference_as_percent_of_the_mean_size": 4.3, "mean_absolute_difference_in_changes_between_members_as_percent_of_their_mean_size": 14.8}, "DD-PBE0 against r²SCAN": {"on_each_member's_sign": {"agree": 14, "disagree": 0}, "on_each_pair's_order": {"agree": 81, "disagree": 3, "too_close_to_tell": 7}, "mean_difference": -0.0321, "mean_absolute_difference_as_percent_of_the_mean_size": 4.3, "mean_absolute_difference_in_changes_between_members_as_percent_of_their_mean_size": 15.3}, "HISS against r²SCAN": {"on_each_member's_sign": {"agree": 14, "disagree": 0}, "on_each_pair's_order": {"agree": 78, "disagree": 7, "too_close_to_tell": 6}, "mean_difference": 0.0157, "mean_absolute_difference_as_percent_of_the_mean_size": 8.9, "mean_absolute_difference_in_changes_between_members_as_percent_of_their_mean_size": 31.4}, "HSE06, relaxed against r²SCAN": {"on_each_member's_sign": {"agree": 14, "disagree": 0}, "on_each_pair's_order": {"agree": 82, "disagree": 2, "too_close_to_tell": 7}, "mean_difference": -0.0343, "mean_absolute_difference_as_percent_of_the_mean_size": 5.1, "mean_absolute_difference_in_changes_between_members_as_percent_of_their_mean_size": 17.2}}}]}